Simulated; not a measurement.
{"material": "amorphous Al₀.₇Sc₀.₃O₁.₅ on GaN", "family": "amorphous insulators on GaN and silicon carbide", "design": {"channel": "GaN", "host": "Al", "guest": "Sc", "share": 0.3, "nitrogen": 0}, "what": "one cell of amorphous Al₀.₇Sc₀.₃O₁.₅", "formula": "Al32Sc14O69", "method": "Quenched from the melt with the learned potential PET-MAD, which also gave the vibrations, and relaxed with its cell in r²SCAN (our DFT code). The gap with vibrations is from one snapshot, so its difference from the gap at rest is noisy. A gap is at Γ. It passes over one filled level for every 20 anions, and up to as many empty ones that are spread over fewer than ten atoms. Our DFT code is version 0.2.0, and VASP is version 6.6.1, in our patched build r10. PET-MAD gives forces in two ways, as the gradient of its energy and by a quicker direct prediction, which needn't agree with it. This cell was quenched with the gradient, and the glasses in the method's own check against measurements with the direct forces. The optical permittivity is from r²SCAN in VASP.", "check_against_measurements": {"summary": "Barriers for holes were compared with 18 photoemission values from three groups, mostly of simple oxides on GaN. A change of insulator within one group's values was 0.63 eV off, against 1.03 eV for predicting no change, but among the metal oxides alone it was hardly better than predicting no change. Barriers for electrons failed the same check (1.6 eV off, no better than no change), and oxynitrides, the interface's own dipole and the other properties are unchecked.", "properties": {"barrier for holes": {"bar": "missed, with an error in a change of 0.63 eV, where 0.5 was allowed and predicting no change gives 1.03", "least_change_taken_as_resolved": "0.65 eV"}}, "failed": {"barrier for electrons": "an error in a change of 1.63 eV, against a bar of 0.50 and 1.60 for predicting no change"}}, "known_limit": "Against 12 measured cases on GaN and SiC, ten of this method's conduction edges were within about 0.8 eV, as often high as low. MgO's was about 3 eV too low, and that of an oxide of Al and Ti 1.5 eV too high. So a change in the barrier for electrons between insulators was no better than predicting none.", "caveats": ["By our own rule, a cell is partly crystallised if its cations' strongest Bragg peak is over half a perfect crystal's. Glassy ones have 0.15 to 0.4 of it, and some lie between.", "The hybrid's gaps of these glasses can miss those of real films by about 2 eV either way. Silica's is 9.9 eV against a measured 8.9 (Afanas'ev and Stesmans, 2000), and MgO's barriers on GaN are 2.3 eV for holes and 0.1 for electrons, against a measured 1.2 and 2.8 (Supardan and colleagues, 2019)."], "quench_ps": 13.8, "partly_crystallised": false, "density_g_cm3": 2.996, "optical_permittivity_zz": 2.969, "gap_ev": {"r2scan": 4.304, "hse06": 5.378, "dielectric_dependent_pbe0": 6.957, "dielectric_dependent_pbe0_with_vibrations": 6.664}, "cations": {"Al": {"anions_around": 4.344, "median_bond_angstrom": 1.794}, "Sc": {"anions_around": 5.857, "median_bond_angstrom": 2.132}}, "largest_force_left_ev_angstrom": 0.042, "structure_from_learned_potential": {"lattice_angstrom": [[11.297, 0.0, 0.0], [0.0, 11.297, 0.0], [0.0, 0.0, 11.297]], "sites_fractional": [["O", 0.9427, 0.3426, 0.0082], ["O", 0.0022, 0.4078, 0.7308], ["O", 0.2058, 0.3527, 0.8507], ["O", 0.871, 0.5898, 0.997], ["Al", 0.2711, 0.4941, 0.1548], ["O", 0.9947, 0.4454, 0.4187], ["O", 0.5623, 0.6351, 0.4361], ["Al", 0.2986, 0.3295, 0.5855], ["Sc", 0.6121, 0.5156, 0.8253], ["Al", 0.222, 0.089, 0.1685], ["O", 0.6885, 0.8126, 0.5841], ["Al", 0.6792, 0.0559, 0.8373], ["Al", 0.7591, 0.6113, 0.3193], ["O", 0.6446, 0.6738, 0.9157], ["Al", 0.6254, 0.2501, 0.9689], ["O", 0.7544, 0.501, 0.4365], ["Al", 0.033, 0.5312, 0.2922], ["Sc", 0.1288, 0.3311, 0.015], ["Al", 0.3327, 0.439, 0.8065], ["Al", 0.7695, 0.8594, 0.7164], ["O", 0.788, 0.758, 0.3491], ["O", 0.2213, 0.7989, 0.7051], ["O", 0.8507, 0.7606, 0.8094], ["O", 0.0553, 0.2783, 0.5718], ["Al", 0.1016, 0.8178, 0.233], ["Al", 0.436, 0.3613, 0.0342], ["O", 0.5815, 0.2001, 0.342], ["O", 0.5953, 0.5751, 0.6485], ["O", 0.8828, 0.5288, 0.2511], ["O", 0.6718, 0.4067, 0.9757], ["O", 0.2144, 0.8709, 0.9333], ["Al", 0.5666, 0.7163, 0.5751], ["O", 0.107, 0.4796, 0.1598], ["Sc", 0.0466, 0.6106, 0.0172], ["Sc", 0.9295, 0.1602, 0.0507], ["O", 0.3058, 0.5515, 0.2964], ["Sc", 0.3457, 0.8607, 0.1041], ["Al", 0.0808, 0.8999, 0.0116], ["O", 0.0465, 0.7673, 0.0911], ["O", 0.5119, 0.8938, 0.0409], ["O", 0.2696, 0.698, 0.5003], ["O", 0.5976, 0.3376, 0.5496], ["O", 0.2353, 0.2085, 0.6655], ["O", 0.8419, 0.2516, 0.4214], ["Al", 0.9265, 0.1972, 0.5384], ["Sc", 0.8027, 0.8961, 0.2163], ["O", 0.5452, 0.2724, 0.1136], ["O", 0.0569, 0.6092, 0.6086], ["O", 0.4518, 0.8002, 0.6188], ["O", 0.4412, 0.4949, 0.9079], ["Sc", 0.4169, 0.1756, 0.7709], ["Sc", 0.7438, 0.1283, 0.3184], ["Al", 0.5373, 0.0356, 0.0982], ["Sc", 0.0089, 0.7582, 0.7089], ["O", 0.7888, 0.8191, 0.0675], ["Sc", 0.1919, 0.1151, 0.4955], ["O", 0.2595, 0.9674, 0.5309], ["O", 0.2547, 0.5968, 0.0255], ["O", 0.1602, 0.1066, 0.3118], ["O", 0.2584, 0.8075, 0.2665], ["Al", 0.8017, 0.85, 0.4777], ["Al", 0.2425, 0.6798, 0.3503], ["O", 0.4434, 0.4919, 0.124], ["Al", 0.0426, 0.4455, 0.5748], ["O", 0.0098, 0.1876, 0.8209], ["O", 0.6665, 0.0256, 0.1892], ["O", 0.7561, 0.3368, 0.2319], ["O", 0.9036, 0.1057, 0.2179], ["O", 0.7145, 0.3895, 0.7557], ["O", 0.2858, 0.5716, 0.7411], ["O", 0.0761, 0.6738, 0.8623], ["O", 0.782, 0.984, 0.4017], ["O", 0.0077, 0.0776, 0.479], ["Al", 0.6807, 0.2683, 0.6634], ["Al", 0.2128, 0.5994, 0.6078], ["Al", 0.5554, 0.811, 0.9168], ["Al", 0.1065, 0.2791, 0.7351], ["O", 0.2889, 0.3483, 0.091], ["O", 0.8285, 0.222, 0.656], ["Al", 0.4209, 0.6156, 0.022], ["Sc", 0.2512, 0.7008, 0.8581], ["O", 0.4183, 0.7331, 0.9149], ["Al", 0.0096, 0.0494, 0.3249], ["O", 0.1614, 0.9482, 0.1356], ["Al", 0.9571, 0.0391, 0.8172], ["O", 0.4694, 0.2759, 0.9075], ["O", 0.7753, 0.188, 0.9221], ["O", 0.118, 0.173, 0.078], ["Al", 0.7946, 0.7194, 0.9508], ["Sc", 0.4957, 0.5908, 0.2697], ["O", 0.8152, 0.0068, 0.765], ["Al", 0.6012, 0.3265, 0.2463], ["O", 0.4379, 0.7094, 0.15], ["O", 0.6381, 0.898, 0.8172], ["Sc", 0.7855, 0.4681, 0.0946], ["O", 0.985, 0.9001, 0.2905], ["O", 0.8996, 0.8419, 0.5986], ["O", 0.4042, 0.3599, 0.6939], ["O", 0.0891, 0.6721, 0.3165], ["Al", 0.4992, 0.2837, 0.4393], ["O", 0.3348, 0.0313, 0.7953], ["O", 0.5253, 0.4172, 0.3533], ["O", 0.9687, 0.0004, 0.9714], ["Al", 0.3125, 0.8326, 0.5775], ["Al", 0.2162, 0.9387, 0.7871], ["Al", 0.8466, 0.3946, 0.3618], ["O", 0.2071, 0.4503, 0.5557], ["O", 0.3547, 0.2469, 0.4691], ["O", 0.0636, 0.9465, 0.759], ["Sc", 0.8711, 0.3242, 0.8227], ["O", 0.5869, 0.0944, 0.9621], ["O", 0.599, 0.1518, 0.7305], ["O", 0.6645, 0.5692, 0.2035], ["O", 0.3763, 0.0471, 0.1434], ["Al", 0.6138, 0.4953, 0.5079]]}, "structure_after_r2scan": {"lattice_angstrom": [[11.201, 0.029, 0.0], [0.029, 11.456, 0.006], [0.0, 0.006, 11.216]], "sites_fractional": [["O", 0.9411, 0.3424, 0.012], ["O", 0.9998, 0.4068, 0.7324], ["O", 0.2054, 0.355, 0.8502], ["O", 0.8745, 0.59, 0.9959], ["Al", 0.2705, 0.4952, 0.1543], ["O", 0.9955, 0.4441, 0.4181], ["O", 0.5663, 0.6343, 0.4337], ["Al", 0.296, 0.3269, 0.5843], ["Sc", 0.6133, 0.514, 0.8243], ["Al", 0.2216, 0.0878, 0.1691], ["O", 0.691, 0.807, 0.5868], ["Al", 0.6764, 0.0549, 0.8363], ["Al", 0.7576, 0.609, 0.3199], ["O", 0.6471, 0.6729, 0.9122], ["Al", 0.6254, 0.2504, 0.9691], ["O", 0.7542, 0.4973, 0.4358], ["Al", 0.0325, 0.5319, 0.2924], ["Sc", 0.1279, 0.3307, 0.0169], ["Al", 0.3326, 0.4405, 0.8045], ["Al", 0.7713, 0.8613, 0.7176], ["O", 0.7867, 0.7548, 0.3492], ["O", 0.2225, 0.8029, 0.7059], ["O", 0.8542, 0.7648, 0.8113], ["O", 0.0555, 0.2794, 0.5726], ["Al", 0.0989, 0.819, 0.2331], ["Al", 0.437, 0.3654, 0.0335], ["O", 0.5823, 0.2042, 0.3389], ["O", 0.5931, 0.5712, 0.6463], ["O", 0.8825, 0.5296, 0.2502], ["O", 0.6774, 0.4056, 0.9713], ["O", 0.2176, 0.8708, 0.9353], ["Al", 0.5687, 0.7122, 0.5747], ["O", 0.106, 0.481, 0.1586], ["Sc", 0.0505, 0.6152, 0.0185], ["Sc", 0.9285, 0.161, 0.0529], ["O", 0.304, 0.5532, 0.2964], ["Sc", 0.3448, 0.8608, 0.1049], ["Al", 0.0807, 0.9021, 0.0104], ["O", 0.0447, 0.7717, 0.0896], ["O", 0.5112, 0.8935, 0.0391], ["O", 0.2665, 0.697, 0.5006], ["O", 0.5968, 0.3358, 0.5484], ["O", 0.2356, 0.2074, 0.6674], ["O", 0.8419, 0.2505, 0.4214], ["Al", 0.9271, 0.1978, 0.5396], ["Sc", 0.7993, 0.8932, 0.2167], ["O", 0.5481, 0.2805, 0.113], ["O", 0.0554, 0.6073, 0.6094], ["O", 0.4528, 0.7974, 0.6141], ["O", 0.4415, 0.4958, 0.907], ["Sc", 0.4143, 0.178, 0.7722], ["Sc", 0.7421, 0.1245, 0.32], ["Al", 0.5365, 0.0326, 0.0966], ["Sc", 0.0118, 0.7603, 0.7076], ["O", 0.7848, 0.8153, 0.0682], ["Sc", 0.1935, 0.1121, 0.4972], ["O", 0.2621, 0.9656, 0.5302], ["O", 0.2542, 0.5993, 0.025], ["O", 0.16, 0.104, 0.3135], ["O", 0.2564, 0.8062, 0.2667], ["Al", 0.8019, 0.847, 0.4777], ["Al", 0.2396, 0.6798, 0.3495], ["O", 0.4421, 0.4948, 0.1235], ["Al", 0.0405, 0.4449, 0.5761], ["O", 0.0102, 0.1887, 0.8241], ["O", 0.6658, 0.0235, 0.1887], ["O", 0.7605, 0.3379, 0.2304], ["O", 0.9033, 0.1046, 0.2206], ["O", 0.7139, 0.3882, 0.752], ["O", 0.2865, 0.5728, 0.7396], ["O", 0.0778, 0.6781, 0.8623], ["O", 0.7775, 0.9798, 0.4031], ["O", 0.0075, 0.0777, 0.4822], ["Al", 0.6801, 0.2671, 0.6624], ["Al", 0.2119, 0.5953, 0.6055], ["Al", 0.5581, 0.8092, 0.917], ["Al", 0.1055, 0.2796, 0.7366], ["O", 0.289, 0.3518, 0.0907], ["O", 0.8288, 0.2202, 0.6582], ["Al", 0.4212, 0.6167, 0.0211], ["Sc", 0.2535, 0.7028, 0.8558], ["O", 0.4215, 0.7314, 0.9125], ["Al", 0.0092, 0.0475, 0.3276], ["O", 0.1595, 0.9496, 0.1368], ["Al", 0.9571, 0.0421, 0.818], ["O", 0.47, 0.2793, 0.9068], ["O", 0.7755, 0.1885, 0.9254], ["O", 0.1188, 0.1742, 0.0799], ["Al", 0.7968, 0.7178, 0.9508], ["Sc", 0.4958, 0.5925, 0.2682], ["O", 0.8147, 0.0075, 0.7657], ["Al", 0.605, 0.3312, 0.2465], ["O", 0.4387, 0.7105, 0.1486], ["O", 0.6378, 0.8988, 0.8177], ["Sc", 0.7912, 0.4658, 0.0923], ["O", 0.9831, 0.9002, 0.2944], ["O", 0.902, 0.8446, 0.5982], ["O", 0.4022, 0.3594, 0.6922], ["O", 0.0855, 0.6725, 0.3144], ["Al", 0.498, 0.2839, 0.4376], ["O", 0.336, 0.0337, 0.7996], ["O", 0.5248, 0.4186, 0.3551], ["O", 0.9677, 0.003, 0.9733], ["Al", 0.3121, 0.8304, 0.5754], ["Al", 0.219, 0.9401, 0.7889], ["Al", 0.8477, 0.3922, 0.3616], ["O", 0.2063, 0.4485, 0.5558], ["O", 0.3526, 0.2458, 0.4669], ["O", 0.0655, 0.95, 0.762], ["Sc", 0.8685, 0.3242, 0.8257], ["O", 0.5849, 0.0963, 0.9622], ["O", 0.5978, 0.1526, 0.73], ["O", 0.6636, 0.5649, 0.2027], ["O", 0.3764, 0.046, 0.1435], ["Al", 0.6115, 0.4917, 0.5049]]}, "run_times": ["r²SCAN and HSE06 on the channel's crystal in our DFT code (4 atoms): 11 s on 16 vCPUs (Intel Xeon).", "melt and quench of the insulator on the channel with PET-MAD, 10 runs (302 atoms): 669 to 1,725 s each on 16 vCPUs (AMD EPYC, Intel Xeon).", "r²SCAN relaxation of the stack in our DFT code, 10 runs (392 atoms): 335 to 822 s each on 16 vCPUs (AMD EPYC, Intel Xeon).", "melt, quench and vibrations of the glass with PET-MAD, on its energy's gradient, 6 runs (115 atoms): 3,943 to 4,009 s each on 4 vCPUs (AMD EPYC).", "r²SCAN relaxation of the glass in our DFT code, 6 runs (115 atoms): 74 to 357 s each on 16 vCPUs (AMD EPYC, Intel Xeon).", "levels of the glass in our DFT code, once with HSE06 and twice with dielectric-dependent PBE0, 6 runs (115 atoms): 177 to 557 s each on 16 vCPUs (AMD EPYC, Intel Xeon)."]}